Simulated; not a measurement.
{"material": "amorphous Si₈₇B₁₃ oxynitride with 57% N", "family": "silicate glasses and oxynitrides", "design": {"base": "Si", "second": "B", "second_percent": 13, "third": null, "third_percent": 0, "fourth": null, "fourth_percent": 0, "nitrogen": 57}, "nominal_atomic_percent": {"B": 5.19, "N": 34.25, "O": 25.84, "Si": 34.72}, "method": "One cell of this glass, which learned potentials quenched from the melt and DFT then relaxed. One cell's values scatter about the glass's. Springs kept the hot anions from pairing. So fast a quench leaves more disorder than a real glass has, and the composition may really crystallise or unmix. VASP then calculated the cells in r²SCAN+rVV10 at one k-point, without spin. A cell counts as relaxed if no force is over 0.15 eV/Å. A learned potential proposes how the ions follow a strain or a field, and directions in which it slides are pinned. That can leave one cell's modulus a fifth too high. The moduli are Voigt's averages, an upper bound. Neighbours are counted within 1.32 times the cation's usual distance to its three nearest anions, and their means are over the cations. The mean bond length averages each kind of bond's median. The formation energy is from the elements' crystals and molecules, whose runs had their own cutoff and k-meshes, with no correction. The electrons' responses are plain r²SCAN's. The spectrum is of independent electrons on a finer mesh, with the empty bands raised by HSE06's shift. Tauc's line is fitted where α is 30,000 to 200,000 per cm, and no gap is given where it ends well below the cells' lowest transitions. The index is at 633 nm, from ε∞ in a finite field, with that spectrum's dispersion.", "check_against_measurements": {"summary": "Against measurements on dense films and bulk glasses of oxides and oxynitrides, this method's mean error, and its root-mean-square error in a change, were: density 1% low and 5% (45 cases); Young's modulus 18% low and 21% (29 cases); index 1% high and 3% (34 cases); dielectric constant κ 3% low and 37% (76 cases); Tauc gap 13% low and 23% (31 cases, and 1 with no value). Over amorphous materials of all sorts, they were 1% high and 2% for 50 bond lengths, and 1% high and 13% for 53 coordination numbers. No formation energy or thermal conductivity was compared.", "properties": {"density": {"bar": "met", "least_change_taken_as_resolved": "12%"}, "Young's modulus": {"bar": "missed, with an error in a change of 21% (23% among films), against a bar of 11% and 64% for predicting no change", "least_change_taken_as_resolved": "26%"}, "refractive index": {"bar": "missed, with an error in a change of 4.1% among films, against a bar of 3.5% and 19% for predicting no change", "least_change_taken_as_resolved": "7%"}, "dielectric constant κ": {"bar": "missed, with an error in a change of 37% (45% among films), against a bar of 15% and 90% for predicting no change", "least_change_taken_as_resolved": "57%"}, "Tauc gap": {"bar": "missed, with an error in a change of 23%, against a bar of 9% and 39% for predicting no change", "least_change_taken_as_resolved": "26%"}, "mean bond length": {"bar": "missed, with an error in a change of 2.7% among films, against a bar of 2% and 22% for predicting no change", "least_change_taken_as_resolved": "4%"}, "mean coordination number": {"bar": "missed, with an error in a change of 13% (15% among films), against a bar of 10% and 69% for predicting no change", "least_change_taken_as_resolved": "17%"}}}, "caution": "Some of these results are doubtful; see the notes after them.", "atoms_in_the_cell": {"B": 5, "N": 35, "O": 25, "Si": 35}, "density_g_per_cm3": 2.637, "youngs_modulus_gpa": 146.238, "mean_coordination": 3.9, "mean_bond_length_angstrom": 1.677, "formation_energy_ev_per_atom": -1.692, "bulk_modulus_gpa": 88.626, "shear_modulus_gpa": 59.69, "failures": [], "structure_from_the_learned_potential": {"cubic_cell_side_angstrom": 10.702, "positions_angstrom": {"B": [[10.029, 3.643, 5.271], [2.166, 1.122, 2.795], [9.23, 5.582, 6.472], [10.451, 10.079, 8.672], [4.843, 3.072, 5.365]], "N": [[2.15, 9.067, 7.373], [7.137, 3.947, 2.904], [10.233, 5.161, 5.429], [2.408, 2.295, 3.695], [1.528, 0.996, 6.4], [8.868, 1.899, 2.016], [9.191, 0.183, 8.375], [10.482, 8.625, 8.427], [0.019, 2.463, 8.64], [4.02, 2.026, 5.943], [0.749, 0.67, 2.841], [6.526, 10.066, 8.864], [7.649, 7.425, 8.97], [8.199, 2.509, 9.928], [4.53, 3.798, 4.173], [0.017, 6.126, 2.635], [1.16, 6.98, 4.708], [3.361, 9.542, 10.269], [10.632, 9.659, 5.191], [9.101, 4.506, 0.853], [5.243, 7.491, 9.493], [2.4, 10.237, 4.629], [1.001, 0.051, 9.121], [2.463, 2.889, 8.176], [6.023, 3.469, 6.109], [0.053, 2.069, 0.448], [3.258, 0.157, 2.287], [6.81, 0.585, 6.441], [3.886, 0.444, 8.316], [2.252, 7.258, 9.5], [10.131, 7.429, 0.36], [8.295, 8.871, 6.836], [7.835, 6.401, 1.638], [5.738, 2.22, 8.568], [3.387, 7.938, 3.306]], "O": [[10.105, 10.227, 0.879], [1.372, 6.335, 7.282], [8.046, 5.01, 6.398], [6.92, 1.499, 3.948], [5.053, 0.76, 0.127], [0.156, 3.026, 6.106], [0.718, 8.701, 2.624], [9.577, 6.465, 7.39], [5.745, 6.203, 7.121], [8.762, 8.718, 2.383], [8.257, 2.554, 7.383], [9.142, 3.028, 4.476], [6.709, 4.812, 8.874], [3.857, 7.207, 0.94], [6.359, 3.977, 0.452], [5.958, 8.128, 2.6], [7.041, 8.917, 0.504], [5.139, 5.679, 2.406], [2.524, 5.284, 2.943], [2.24, 4.509, 5.368], [9.076, 7.466, 4.701], [7.849, 9.828, 4.466], [2.48, 1.413, 0.074], [6.251, 5.787, 4.699], [5.135, 10.18, 4.293]], "Si": [[1.788, 6.809, 3.131], [3.714, 9.669, 3.572], [6.737, 3.399, 9.679], [8.983, 8.998, 5.287], [5.349, 0.555, 9.227], [5.787, 4.754, 3.544], [1.281, 5.728, 5.839], [9.611, 6.133, 1.248], [2.635, 1.353, 5.152], [3.793, 2.022, 7.713], [3.627, 7.798, 10.157], [9.137, 1.902, 8.608], [1.069, 2.418, 7.325], [6.721, 2.206, 7.021], [8.025, 2.551, 3.345], [10.115, 8.687, 1.397], [2.857, 4.002, 3.91], [6.605, 0.126, 4.762], [9.011, 7.831, 8.046], [1.362, 7.705, 8.23], [3.532, 0.242, 0.567], [7.703, 10.28, 7.603], [6.592, 8.565, 9.711], [6.278, 6.394, 8.651], [0.805, 9.927, 3.729], [2.581, 10.068, 8.78], [7.466, 4.764, 1.416], [6.471, 5.146, 6.149], [10.279, 0.955, 1.642], [1.085, 1.652, 9.843], [4.625, 7.219, 2.33], [10.259, 6.494, 4.199], [7.4, 8.023, 1.816], [9.251, 2.864, 0.571], [1.391, 9.995, 6.173]]}}, "structure_relaxed_by_dft": {"cubic_cell_side_angstrom": 10.667, "positions_angstrom": {"B": [[10.007, 3.623, 5.222], [2.182, 1.137, 2.776], [9.199, 5.558, 6.424], [10.436, 10.064, 8.646], [4.791, 3.094, 5.399]], "N": [[2.148, 9.006, 7.364], [7.138, 3.942, 2.887], [10.207, 5.135, 5.388], [2.423, 2.28, 3.705], [1.514, 0.971, 6.394], [8.889, 1.937, 1.971], [9.156, 0.176, 8.33], [10.459, 8.596, 8.395], [10.621, 2.477, 8.58], [3.937, 2.09, 6.014], [0.768, 0.704, 2.806], [6.522, 10.026, 8.844], [7.631, 7.394, 8.967], [8.161, 2.518, 9.897], [4.529, 3.769, 4.17], [0.06, 6.123, 2.602], [1.173, 6.962, 4.701], [3.334, 9.487, 10.268], [10.583, 9.631, 5.158], [9.079, 4.545, 0.81], [5.22, 7.47, 9.477], [2.377, 10.196, 4.626], [1.011, 0.091, 9.075], [2.344, 2.692, 8.35], [5.966, 3.486, 6.133], [0.128, 2.147, 0.399], [3.268, 0.141, 2.313], [6.762, 0.583, 6.427], [3.891, 0.401, 8.317], [2.257, 7.163, 9.474], [10.11, 7.456, 0.338], [8.263, 8.815, 6.807], [7.842, 6.423, 1.661], [5.686, 2.213, 8.575], [3.368, 7.894, 3.301]], "O": [[10.091, 10.25, 0.826], [1.341, 6.279, 7.274], [8.017, 4.984, 6.33], [6.906, 1.489, 3.913], [5.073, 0.72, 0.168], [0.202, 3.012, 6.032], [0.701, 8.722, 2.592], [9.527, 6.42, 7.37], [5.737, 6.24, 7.088], [8.748, 8.756, 2.366], [8.195, 2.547, 7.353], [9.11, 2.984, 4.462], [6.637, 4.785, 8.808], [3.863, 7.166, 0.951], [6.337, 4.013, 0.449], [5.941, 8.112, 2.64], [6.98, 8.905, 0.531], [5.147, 5.649, 2.384], [2.541, 5.254, 2.941], [2.265, 4.495, 5.379], [9.049, 7.427, 4.662], [7.81, 9.791, 4.455], [2.51, 1.396, 0.117], [6.208, 5.782, 4.677], [5.107, 10.145, 4.325]], "Si": [[1.833, 6.782, 3.133], [3.701, 9.631, 3.581], [6.703, 3.397, 9.656], [8.95, 8.957, 5.257], [5.346, 0.526, 9.233], [5.78, 4.723, 3.529], [1.279, 5.703, 5.819], [9.607, 6.157, 1.228], [2.617, 1.348, 5.163], [3.765, 1.987, 7.779], [3.601, 7.756, 10.142], [9.074, 1.887, 8.576], [0.993, 2.363, 7.294], [6.663, 2.202, 7.007], [8.015, 2.535, 3.3], [10.094, 8.719, 1.366], [2.863, 3.974, 3.908], [6.578, 0.13, 4.75], [8.99, 7.796, 8.029], [1.364, 7.653, 8.226], [3.537, 0.219, 0.6], [7.68, 10.23, 7.569], [6.57, 8.534, 9.7], [6.247, 6.386, 8.632], [0.789, 9.933, 3.698], [2.567, 10.017, 8.773], [7.455, 4.791, 1.412], [6.442, 5.15, 6.131], [10.308, 1.014, 1.577], [1.196, 1.764, 9.724], [4.625, 7.187, 2.34], [10.252, 6.476, 4.162], [7.381, 8.033, 1.845], [9.268, 2.907, 0.53], [1.372, 9.936, 6.164]]}}, "notes_on_the_results": {"known_limit": "Over the 6 cells of amorphous Si₈₇B₁₃ oxynitride with 57% N, 3 of the 31 B atoms have only two neighbours. The learned potential's fast quench often leaves such atoms, so boron's coordination here, and the properties that depend on it, needn't be a real glass's."}, "run_times": ["melt and quench on the learned potential PET-MAD-S 1.6 (with VASP's single points, to correct its pressure), 6 runs (95 to 103 atoms): 4,357 to 8,003 s each on 4 vCPUs (AMD EPYC).", "r²SCAN+rVV10 relaxation in VASP, 6 runs (95 to 103 atoms): 191 to 452 s each on 16 vCPUs (AMD EPYC, Intel Xeon).", "r²SCAN response to a field in VASP, 4 runs (95 to 103 atoms): 375 to 876 s each on 16 vCPUs (AMD EPYC, Intel Xeon).", "r²SCAN+rVV10 force constants in VASP, 4 runs (95 to 103 atoms): 393 to 532 s each on 16 vCPUs (AMD EPYC, Intel Xeon).", "r²SCAN+rVV10 elastic constants in VASP, 6 runs (95 to 103 atoms): 580 to 1,029 s each on 16 vCPUs (AMD EPYC, Intel Xeon).", "HSE06 levels in VASP, 4 runs (95 to 103 atoms): 75 to 126 s each on 16 vCPUs (AMD EPYC, Intel Xeon).", "r²SCAN optical spectrum in VASP, 4 runs (95 to 103 atoms): 299 to 570 s each on 16 vCPUs (AMD EPYC, Intel Xeon).", "r²SCAN response to a field in VASP (again, by damped steps, as the Born charges had missed their sum rule) (103 atoms): 1,255 s on 16 vCPUs (Intel Xeon)."]}